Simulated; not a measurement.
{"material": "amorphous Ni₅₁N₂₈Si₂₁", "nominal_atomic_percent": {"N": 28.0, "Ni": 51.0, "Si": 21.0}, "how_its_cells_were_made": "The learned potential PET-MAD-S 1.6 cooled 6 melts of about 100 atoms (starting temperature 2000 to 2400 K) at 45 to 53 K/ps, with its pressure corrected to DFT's, to 45% of their starting temperature, and then to 300 K in a few ps. VASP, in r²SCAN at one k-point, without spin, then relaxed each glass's atoms and volume at 0 K. Springs keep nitrogen atoms from pairing while a cell is hot, so a real melt might lose that nitrogen as gas. So fast a quench leaves more disorder than a real glass has, and the composition may really crystallise or unmix. A quench can leave far fewer Si–N bonds than a sputtered film has.", "caution": "Some of these results are doubtful; see the notes after them.", "cells": 6, "density": {"method": "The volume that VASP's r²SCAN gave after the learned potential's quench.", "known_error": "Against 31 measured amorphous metals it was 3% high on average, and its root-mean-square error in a change was 9%.", "g_per_cm3": 6.18}, "resistivity": {"method": "Calculated by the Kubo–Greenwood formula, in r²SCAN without spin, by our plane-wave PAW DFT code, at 500 eV on a shifted 3×3×3 mesh. The formula's delta function is broadened to a half-width of 0.1 eV at 1/e of its height. The cells' conductivities are averaged over the axes and then over the cells. The structure is VASP's relaxed one, with no thermal motion, so the temperature enters only by the Fermi function. Spin–orbit coupling, localisation beyond the cell, and a real sample's impurities, voids and surfaces are left out.", "known_error": "It narrowly missed our bar on 93 measured amorphous metals with under 40% of Mn, Fe and Co. It was about 10% low on average, and the root-mean-square error of the logarithm was 26% (32% among films), against 53% for one constant. By a split made afterwards, the 71 that are based on transition metals give 21% against 28%, with 83% of clearly different pairs in the right order, where our bar is 85%. All ten that measure over 300 µΩ cm came out at 0.4 to 0.7 of that. Only one of the 93 held nitrogen, and none was a boride or phosphide of an early transition metal.", "numerical_tests": "In tests on other cells, a 4×4×4 mesh moved seven resistivities by −2 to +7%. In PBEsol, 200 atoms moved three glasses' by about 1%, and raised a better conductor's by 19%. Our own sum on VASP's matrix elements agreed within 3% in three cells, in r²SCAN and PBEsol.", "cautions": ["Some of these results are doubtful; see the notes after them."], "at_300_k_microohm_cm": 287.0, "its_standard_error_over_the_cells": 10.0, "by_cell_microohm_cm": {"1": 277.0, "2": 293.0, "3": 242.0, "4": 305.0, "5": 344.0, "6": 280.0}, "at_other_broadenings_microohm_cm": {"0.05 eV": 300.0, "0.2 eV": 276.0, "0.4 eV": 257.0}, "notes_on_the_results": {"cautions": ["In cells 4 and 5, the program found no broadening at which the conductivity is level at 300 K.", "The ten checked alloys that were calculated at over 200 µΩ cm came out at 0.5 to 1.4 of their measured values, and mostly too low."]}}, "thermal_conductivity": {"method": "The electrons' part is from the same Kubo–Greenwood sums, in r²SCAN without spin, by our plane-wave PAW DFT code. The vibrations' part is by the harmonic theory of Allen and Feldman, in r²SCAN without spin, by our plane-wave PAW DFT code. That relaxed the atoms of cells 1 and 2 again, and found the force constants by perturbation theory, at 500 eV and Γ with the levels smeared by 0.2 eV. They were interpolated to 4×4×4 wavevectors, and the theory's delta function was given a standard deviation of 0.88 meV. The structure is frozen at every temperature. Anharmonicity and the long free paths of sound waves are left out.", "known_error": "It failed our check on 17 totals from laboratories, with a root-mean-square error of the logarithm of 44%, against 42% for a guess from one resistivity for all. Without one paper's three Fe–Sn films, whose values are indirect, those are 27 and 39%. By a split made afterwards, the seven non-magnetic ones, all bulk glasses of Zr or Pd, give 9 and 15%, but are too few to judge by. The electrons' part has the resistivity's error. In five non-magnetic glasses the vibrations' part was 0.4 to 0.8 of what the measured total leaves after the Wiedemann–Franz law. Only room temperature was compared.", "total_at_300_k_w_per_m_k": 3.25, "electrons_part_at_300_k_w_per_m_k": 2.58, "their_lorenz_number_v2_per_k2": 2.46e-08, "vibrations_part_at_300_k_w_per_m_k": 0.67, "total_by_temperature_w_per_m_k": {"100 K": 1.29, "150 K": 1.84, "200 K": 2.33, "250 K": 2.8, "300 K": 3.25, "400 K": 4.14, "500 K": 5.03, "600 K": 5.92}}, "thermopower": {"method": "The same Kubo–Greenwood sums, in r²SCAN without spin, by our plane-wave PAW DFT code.", "known_error": "It isn't converged in the mesh or the broadening, and halving or doubling that flipped its sign in about a third of 270 alloys. In three papers' nine glasses, eight of them based on Ca or Ga, its sign was right, and its root-mean-square error was 4 µV/K, against 6 for guessing zero. It didn't follow their changes with composition.", "at_300_k_microvolt_per_k": 2.0, "its_standard_error_over_the_cells": 2.0, "at_other_broadenings_microvolt_per_k": {"0.05 eV": 4.1, "0.2 eV": 1.3}}, "density_of_states": {"method": "Our sums over the same levels, in r²SCAN without spin, by our plane-wave PAW DFT code, each broadened by exp(−x²/s²) with s = 0.15 eV, and counting both spins.", "known_error": "It wasn't checked against measurements. A measured Sommerfeld coefficient is larger than the bare one, by the electrons' coupling to vibrations and spins.", "at_the_fermi_level_per_ev_and_atom": 0.52, "bare_sommerfeld_coefficient_mj_per_k2_and_mole_of_atoms": 1.2, "by_depth_below_the_fermi_level_per_ev_and_atom": {"0.5 eV": 0.9, "1 eV": 1.5, "1.5 eV": 1.67, "2 eV": 1.42, "2.5 eV": 1.23, "3 eV": 1.13, "3.5 eV": 0.81, "4 eV": 0.54, "4.5 eV": 0.52, "5 eV": 0.5, "5.5 eV": 0.44, "6 eV": 0.41, "6.5 eV": 0.41, "7 eV": 0.4, "7.5 eV": 0.37, "8 eV": 0.26}}, "thermodynamics": {"method": "Our harmonic sums over the modes of cells 1 and 2, in r²SCAN without spin, by our plane-wave PAW DFT code, at constant volume and with no part for electrons or spins.", "known_error": "They weren't checked against measurements. They leave out anharmonicity, expansion, the glass transition and the configurational entropy.", "heat_capacity_j_per_g_k": {"100 K": 0.231, "150 K": 0.33, "200 K": 0.399, "250 K": 0.449, "300 K": 0.486, "400 K": 0.534, "500 K": 0.562, "600 K": 0.58}, "vibrational_entropy_at_300_k_j_per_k_and_mole_of_atoms": 21.8, "zero_point_energy_mev_per_atom": 65.0}, "notes_on_the_results": {"caution": ["Some or all of this alloy's cells have partly unmixed, into domains about as wide as a cell. So the values can depend on the cell's size, and needn't be a uniform glass's."]}, "run_times": ["r²SCAN ground state and Kubo–Greenwood sums in our DFT code, 6 runs (100 atoms): 140 to 159 s each on 16 vCPUs (AMD EPYC).", "r²SCAN relaxation, perturbation theory and Allen–Feldman sums in our DFT code, 2 runs (100 atoms): 477 to 484 s each on 16 vCPUs (AMD EPYC)."]}